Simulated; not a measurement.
{"material": "amorphous GaLaO₃ on monolayer WSe₂", "family": "amorphous insulators on monolayer channels", "design": {"channel": "WSe2", "host": "Ga", "guest": "La", "share": 0.5, "nitrogen": 0}, "what": "one cell of amorphous GaLaO₃", "formula": "Ga21La21O63", "method": "Quenched from the melt with the learned potential PET-MAD, which also gave the vibrations, and relaxed with its cell in r²SCAN (our DFT code). The gap with vibrations is from one snapshot, so its difference from the gap at rest is noisy. A gap is at Γ. It passes over one filled level for every 20 anions, and up to as many empty ones that are spread over fewer than ten atoms. The optical permittivity is from r²SCAN in VASP.", "check_against_measurements": {"summary": "This method failed its check, against 20 barriers for holes by photoemission on MoS₂ and WS₂ of one or more layers. A change of insulator was 1.31 eV off (root mean square), where 0.5 was allowed and predicting no change gives 1.28. The values were 1.0 eV off, and the worst, one each of TiO₂ and ZnO, 2.5 eV. Three changes of channel on silica were 0.95 eV off, against 0.57. Six conduction edges by internal photoemission were from 0.4 eV too low to 1.4 eV too high. These figures are from before hydrogen was tethered to the anions in the melt. The channel's gap, which the barrier for electrons subtracts, is unchecked, as are the density, the permittivity and the bonds.", "properties": {}}, "caveats": ["By our own rule, a cell is partly crystallised if its cations' strongest Bragg peak is over half a perfect crystal's. Glassy ones have 0.15 to 0.4 of it, and some lie between.", "The hybrid's gaps of these glasses can miss those of real films by about 2 eV either way. Silica's is 9.9 eV against a measured 8.9 (Afanas'ev and Stesmans, 2000)."], "quench_ps": 14.4, "partly_crystallised": false, "density_g_cm3": 5.635, "optical_permittivity_zz": 3.76, "gap_ev": {"r2scan": 3.654, "hse06": 4.672, "dielectric_dependent_pbe0": 5.559, "dielectric_dependent_pbe0_with_vibrations": 5.366}, "cations": {"Ga": {"anions_around": 4.238, "median_bond_angstrom": 1.868}, "La": {"anions_around": 7.095, "median_bond_angstrom": 2.524}}, "largest_force_left_ev_angstrom": 0.056, "structure_from_learned_potential": {"lattice_angstrom": [[11.668, 0.0, 0.0], [0.0, 11.668, 0.0], [0.0, 0.0, 11.668]], "sites_fractional": [["Ga", 0.9969, 0.7012, 0.1135], ["O", 0.3839, 0.6651, 0.1974], ["O", 0.0903, 0.8336, 0.1046], ["Ga", 0.9534, 0.0114, 0.5552], ["La", 0.9309, 0.7382, 0.4377], ["O", 0.0283, 0.4561, 0.2663], ["O", 0.4528, 0.2372, 0.8626], ["La", 0.4237, 0.0689, 0.5679], ["O", 0.8631, 0.8195, 0.082], ["O", 0.8616, 0.4659, 0.8116], ["O", 0.2392, 0.9791, 0.4919], ["O", 0.0119, 0.9333, 0.6959], ["O", 0.5208, 0.4748, 0.4694], ["O", 0.0713, 0.4208, 0.9522], ["La", 0.5014, 0.492, 0.2194], ["Ga", 0.3939, 0.036, 0.0891], ["La", 0.1681, 0.971, 0.8427], ["O", 0.4139, 0.5917, 0.6743], ["Ga", 0.8115, 0.3263, 0.767], ["La", 0.8233, 0.4896, 0.2532], ["O", 0.0336, 0.419, 0.5781], ["Ga", 0.251, 0.2689, 0.0513], ["Ga", 0.065, 0.4606, 0.1092], ["La", 0.4799, 0.9379, 0.8347], ["O", 0.672, 0.299, 0.8406], ["O", 0.4498, 0.8805, 0.6383], ["O", 0.9102, 0.6831, 0.2469], ["La", 0.6863, 0.717, 0.9528], ["O", 0.6433, 0.8533, 0.1304], ["O", 0.1204, 0.2986, 0.1343], ["O", 0.6797, 0.8678, 0.8345], ["O", 0.2805, 0.2177, 0.5577], ["Ga", 0.3049, 0.2181, 0.8103], ["Ga", 0.6636, 0.0025, 0.0894], ["O", 0.0035, 0.0588, 0.1763], ["La", 0.9982, 0.2365, 0.2932], ["O", 0.4159, 0.9661, 0.2304], ["O", 0.547, 0.9676, 0.4257], ["O", 0.5305, 0.0463, 0.0117], ["La", 0.3457, 0.3977, 0.5662], ["Ga", 0.2134, 0.4627, 0.8777], ["O", 0.3277, 0.3949, 0.313], ["Ga", 0.3254, 0.2387, 0.2977], ["Ga", 0.8952, 0.4083, 0.5159], ["La", 0.7579, 0.5892, 0.6745], ["La", 0.9849, 0.211, 0.9886], ["O", 0.8348, 0.7757, 0.6162], ["Ga", 0.1742, 0.1276, 0.4951], ["O", 0.5152, 0.2698, 0.6183], ["O", 0.8977, 0.2053, 0.8112], ["La", 0.666, 0.8848, 0.569], ["La", 0.679, 0.2631, 0.0793], ["Ga", 0.3813, 0.6892, 0.7946], ["Ga", 0.4952, 0.6177, 0.5372], ["O", 0.1973, 0.1808, 0.9266], ["O", 0.7743, 0.0806, 0.0101], ["O", 0.3068, 0.9434, 0.9976], ["O", 0.1551, 0.7573, 0.371], ["O", 0.2683, 0.8027, 0.7811], ["O", 0.6491, 0.3714, 0.2657], ["O", 0.1105, 0.5539, 0.7871], ["O", 0.8476, 0.3208, 0.3933], ["O", 0.8421, 0.5498, 0.4639], ["O", 0.2238, 0.5575, 0.5272], ["O", 0.8074, 0.0276, 0.6022], ["O", 0.6337, 0.5801, 0.8268], ["O", 0.3133, 0.0722, 0.7487], ["O", 0.9348, 0.5721, 0.0402], ["La", 0.2143, 0.5765, 0.3207], ["O", 0.4579, 0.1892, 0.3743], ["O", 0.6253, 0.6907, 0.5674], ["La", 0.5245, 0.7922, 0.3002], ["La", 0.1441, 0.9398, 0.2989], ["O", 0.5662, 0.4261, 0.0507], ["O", 0.3113, 0.3994, 0.9989], ["La", 0.4898, 0.4454, 0.8774], ["O", 0.2783, 0.3679, 0.7621], ["O", 0.0615, 0.7036, 0.6073], ["O", 0.9107, 0.6949, 0.8293], ["O", 0.1928, 0.1591, 0.3357], ["O", 0.4725, 0.7506, 0.9136], ["O", 0.5989, 0.0648, 0.7206], ["O", 0.1427, 0.6061, 0.1225], ["Ga", 0.7678, 0.7698, 0.2134], ["Ga", 0.5693, 0.2132, 0.7569], ["O", 0.667, 0.6363, 0.2021], ["O", 0.773, 0.3677, 0.6165], ["La", 0.2915, 0.7321, 0.0399], ["O", 0.6439, 0.1045, 0.2151], ["Ga", 0.974, 0.5475, 0.881], ["O", 0.3482, 0.1831, 0.1434], ["Ga", 0.1015, 0.5487, 0.6291], ["Ga", 0.524, 0.0634, 0.3046], ["La", 0.2644, 0.7848, 0.5615], ["Ga", 0.9663, 0.9421, 0.0764], ["O", 0.0229, 0.147, 0.513], ["O", 0.4043, 0.7006, 0.4369], ["O", 0.3186, 0.586, 0.8987], ["O", 0.9913, 0.9302, 0.4242], ["Ga", 0.9644, 0.7796, 0.7085], ["O", 0.7358, 0.814, 0.3624], ["O", 0.9909, 0.0044, 0.934], ["La", 0.8126, 0.019, 0.8088], ["La", 0.6422, 0.3102, 0.4565], ["O", 0.8678, 0.3109, 0.126]]}, "structure_after_r2scan": {"lattice_angstrom": [[11.658, -0.145, 0.127], [-0.145, 11.699, -0.006], [0.127, -0.006, 11.647]], "sites_fractional": [["Ga", 0.9994, 0.6989, 0.1136], ["O", 0.3847, 0.6665, 0.1955], ["O", 0.0927, 0.8324, 0.0981], ["Ga", 0.957, 0.0077, 0.5546], ["La", 0.9353, 0.7368, 0.4398], ["O", 0.0318, 0.4547, 0.2682], ["O", 0.4461, 0.2399, 0.8618], ["La", 0.4257, 0.0711, 0.5685], ["O", 0.8637, 0.8177, 0.084], ["O", 0.861, 0.4681, 0.8111], ["O", 0.2434, 0.9784, 0.4891], ["O", 0.0156, 0.9331, 0.6943], ["O", 0.5224, 0.4762, 0.468], ["O", 0.0651, 0.4183, 0.9525], ["La", 0.5062, 0.4964, 0.2296], ["Ga", 0.3942, 0.039, 0.0853], ["La", 0.1689, 0.9658, 0.8451], ["O", 0.4143, 0.5892, 0.6738], ["Ga", 0.8094, 0.3285, 0.7694], ["La", 0.8293, 0.4887, 0.2535], ["O", 0.0319, 0.4184, 0.5813], ["Ga", 0.248, 0.2639, 0.0507], ["Ga", 0.0668, 0.4547, 0.1094], ["La", 0.4824, 0.9359, 0.8335], ["O", 0.6678, 0.3027, 0.8449], ["O", 0.4546, 0.8827, 0.6354], ["O", 0.9128, 0.6853, 0.2495], ["La", 0.687, 0.7185, 0.9587], ["O", 0.6453, 0.8596, 0.1325], ["O", 0.1175, 0.2954, 0.1348], ["O", 0.6808, 0.8748, 0.8491], ["O", 0.2813, 0.2171, 0.5558], ["Ga", 0.3001, 0.217, 0.8079], ["Ga", 0.6649, 0.0072, 0.0856], ["O", 0.0041, 0.0551, 0.1765], ["La", 0.9964, 0.2287, 0.2942], ["O", 0.4089, 0.9689, 0.2281], ["O", 0.545, 0.9712, 0.4204], ["O", 0.5331, 0.0505, 0.0087], ["La", 0.3438, 0.3986, 0.5651], ["Ga", 0.2086, 0.4596, 0.8766], ["O", 0.3264, 0.3952, 0.3167], ["Ga", 0.3257, 0.24, 0.2969], ["Ga", 0.8959, 0.407, 0.5167], ["La", 0.7581, 0.5886, 0.6782], ["La", 0.9798, 0.2072, 0.988], ["O", 0.8366, 0.7758, 0.6185], ["Ga", 0.1766, 0.1239, 0.4942], ["O", 0.5143, 0.2703, 0.6201], ["O", 0.8947, 0.2095, 0.8109], ["La", 0.6681, 0.8821, 0.5563], ["La", 0.6769, 0.2688, 0.0799], ["Ga", 0.3791, 0.6866, 0.7925], ["Ga", 0.4989, 0.6185, 0.5376], ["O", 0.1933, 0.1755, 0.9272], ["O", 0.7779, 0.0889, 0.0091], ["O", 0.3096, 0.9427, 0.9952], ["O", 0.1594, 0.7568, 0.369], ["O", 0.2692, 0.7988, 0.778], ["O", 0.6529, 0.3753, 0.2672], ["O", 0.1096, 0.5545, 0.7889], ["O", 0.8487, 0.3173, 0.3956], ["O", 0.8453, 0.5474, 0.4636], ["O", 0.2239, 0.5577, 0.5265], ["O", 0.8094, 0.0226, 0.5994], ["O", 0.6344, 0.5804, 0.8334], ["O", 0.3121, 0.0712, 0.7475], ["O", 0.9318, 0.5717, 0.043], ["La", 0.2121, 0.5735, 0.3197], ["O", 0.4575, 0.1928, 0.3717], ["O", 0.6294, 0.6884, 0.5736], ["La", 0.5195, 0.7982, 0.2925], ["La", 0.1501, 0.9389, 0.2952], ["O", 0.5584, 0.4262, 0.0573], ["O", 0.303, 0.3973, 0.9967], ["La", 0.4853, 0.4458, 0.8836], ["O", 0.2715, 0.365, 0.7602], ["O", 0.0616, 0.7017, 0.6087], ["O", 0.9092, 0.695, 0.8315], ["O", 0.193, 0.1566, 0.334], ["O", 0.4705, 0.7484, 0.9106], ["O", 0.6003, 0.0689, 0.7221], ["O", 0.1418, 0.6041, 0.1203], ["Ga", 0.7702, 0.7716, 0.2161], ["Ga", 0.567, 0.2154, 0.7597], ["O", 0.6682, 0.6409, 0.1983], ["O", 0.7706, 0.3685, 0.6189], ["La", 0.2926, 0.7303, 0.0388], ["O", 0.6413, 0.1082, 0.2118], ["Ga", 0.9718, 0.5478, 0.884], ["O", 0.3478, 0.1842, 0.1413], ["Ga", 0.1011, 0.5483, 0.6311], ["Ga", 0.519, 0.0666, 0.3014], ["La", 0.2671, 0.7846, 0.5588], ["Ga", 0.9694, 0.9392, 0.0753], ["O", 0.0254, 0.1451, 0.513], ["O", 0.4124, 0.7005, 0.4373], ["O", 0.3153, 0.5834, 0.8976], ["O", 0.9954, 0.9288, 0.422], ["Ga", 0.9648, 0.78, 0.7096], ["O", 0.7371, 0.8158, 0.3645], ["O", 0.9889, 0.0014, 0.9318], ["La", 0.8112, 0.0215, 0.8053], ["La", 0.6415, 0.3137, 0.4585], ["O", 0.8679, 0.314, 0.1266]]}, "run_times": ["r²SCAN and HSE06 on the channel in our DFT code, 2 runs (3 to 12 atoms): 24 to 45 s each on 16 vCPUs (AMD EPYC, Intel Xeon).", "melt, quench and vibrations of the glass with PET-MAD, 6 runs (105 atoms): 1,977 to 2,139 s each on 4 vCPUs (AMD EPYC).", "r²SCAN relaxation of the glass in our DFT code, 6 runs (105 atoms): 121 to 1,697 s each on 16 vCPUs (AMD EPYC).", "levels of the glass in our DFT code, once with HSE06 and twice with dielectric-dependent PBE0, 6 runs (105 atoms): 342 to 593 s each on 16 vCPUs (AMD EPYC, Intel Xeon).", "melt and quench of the film with PET-MAD, 16 runs (137 atoms): 2,317 to 4,117 s each on 4 vCPUs (AMD EPYC).", "relaxation of the sheet on the film with PET-MAD and D3, 16 runs (173 atoms): 213 to 679 s each on 4 vCPUs (AMD EPYC, Intel Xeon).", "r²SCAN+rVV10 relaxation of the stack in our DFT code, 16 runs (173 atoms): 102 to 231 s each on 16 vCPUs (AMD EPYC, Intel Xeon)."]}